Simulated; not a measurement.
{"formula": "LaSe2", "space_group": "P2_1/c", "property": "point defect", "of": {"defect": "N on Se's site", "site": ["Se", "4e", 0.4978, 0.6762, 0.384]}, "method": {"name": "HSE06 supercell at one k-point, with the atoms held where r²SCAN+rVV10 left them after a search in PBEsol, and corrected for its size", "program": "VASP 6.6.1, with our DFT code for the band gap and the permittivities, our DFT code for the step to the valence-band top, and pydefect 0.10.1 for the correction", "known_error": "Only two deep acceptors' levels were checked, which were 0.06 and 0.13 eV deeper than measured. Any check of this hybrid's levels against measurement, here or in the notes, used r²SCAN's step from the supercell's highest filled level to the valence-band top. None was repeated with the hybrid's own step, which is used here. That step is calculated in our DFT code, and is taken to be the same in VASP."}, "notes": ["Only the nearest neighbours are listed, so longer bonds may be left out.", "A shallow level's depth isn't the hybrid's own, since the model takes its mass and permittivity from the study in r²SCAN."], "caution": "Some of these results are doubtful; see the notes after them.", "values": {"host_band_gap_eV": 0.68, "stable_charges": [0, -1], "transition_levels": [{"charges": "0/-1", "above_valence_band_eV": 0.0, "below_conduction_band_eV": 0.68, "kind": "shallow acceptor"}]}, "structure": {"cell": {"a": 8.585, "b": 4.262, "c": 8.516, "beta": 90.16}, "sites": [["La", "4e", 0.2236, 0.2211, 0.3727], ["Se", "4e", 0.1344, 0.7418, 0.1253], ["Se", "4e", 0.4978, 0.6762, 0.384]], "relaxed_in": "r²SCAN+rVV10", "starting_structure": "a calculated one from the Materials Project"}, "ground_state": {"method": "r²SCAN+rVV10", "program": "our DFT code", "energy_above_hull_meV_per_atom": 0, "magnetic_order": "none"}, "notes_on_the_results": {"notes": ["Charges from +1 to −1 were calculated, in a supercell of 48 atoms whose images lie 12.0 Å apart. There, at one mean-value k-point, away from Γ, VASP relaxed eight defect structures with PBEsol, and then, with r²SCAN+rVV10, the best at each charge that the defect held. A relaxation stops, often at its first step in the second functional, once it is predicted to gain under 4 meV more in the first or 8 meV in the second, and that gain is counted. One that runs out of steps may have up to 50 meV left. The size correction (after Kumagai and Oba) uses a static permittivity of 17 to 41 by axis. Of two sites it is on the one that is lowest at a charge of −1, by 0.39 eV in PBEsol. Its other charges were started only there, and on another site its levels may differ.", "VASP then ran HSE06 on two of the defect's structures and on the perfect cell, with the atoms held. Those are the states that were stable in r²SCAN or might become so, and the hybrid hasn't tested any other charge. The valence-band top is the perfect cell's highest level, moved by HSE06's own step from its k-point to the true top, and the gap of 0.7 eV is HSE06's by our DFT code. The step from the perfect cell's highest filled level to the valence-band top is 0.46 eV, by two HSE06 runs in our DFT code on r²SCAN+rVV10's structures: the perfect supercell at its one k-point, and the crystal's own cell on a k-mesh. Having only one k-point shifts that level, usually downwards through the exact exchange, and counting the step from it cancels that error.", "As the Fermi level rises through the gap, the defect's charge goes from 0 to −1. (0/−1) is shallow: no deeper state of its hole was found, and a hydrogen-like model with a calculated band mass of 0.32 free-electron masses binds it by under 0.01 eV. No positive state was found to be stable in the gap.", "Counting from the valence-band top, the study from r²SCAN+rVV10's energies, in the same gap, has (0/−1) shallow, under 0.01 eV from the valence-band top by a hydrogen-like model.", "At a charge of −1, it has 2 Se at 1.91 to 1.99 Å, where Se had 1 Se at 2.48 Å, and lies 0.7 Å off the site.", "At a charge of 0, HSE06 leaves a force of 0.7 eV/Å, net of any in the perfect cell, on an atom of a localised state that misses being stable by 0.04 eV, so that state might gain up to some tenths of an eV by relaxing.", "Much of the conduction-band bottom lies on La, whose 4f levels r²SCAN+rVV10 misplaces, so the defect's levels are less sure than usual.", "The remaining notes are on the crystal's structure and ground state.", "In r²SCAN+rVV10, a gap as narrow as this crystal's is often half the real one, or less."]}, "run_times": {"this_property": ["Our DFT code, r²SCAN single point, 2 runs (12 atoms): 10 s (36 k-points) and 18 s (108 k-points) on 4 vCPUs (AMD EPYC).", "Our DFT code, r²SCAN single point with band energies (12 atoms, 72 k-points, bands at 147 k-points): 20 s on 16 vCPUs (AMD EPYC).", "Our DFT code, r²SCAN single point with band energies, 3 runs (12 atoms, 72 k-points): from 13 s (bands at 4 k-points) to 19 s (bands at 31 k-points) on 4 vCPUs (AMD EPYC), summing to 49 s.", "Our DFT code, HSE06 single point with band energies (12 atoms, 72 k-points, bands at 2 k-points): 6.6 min on 16 vCPUs (AMD EPYC).", "Our DFT code, r²SCAN DFPT Γ-point phonons, permittivity and Born charges with their ground state (12 atoms, 72 k-points, 270-point k-mesh for the density and further k-points of its own for the field's response): 4.4 min on 16 vCPUs (AMD EPYC).", "pydefect, finite-size charge corrections, 9 runs: 2 to 3 s each on 4 vCPUs, summing to 20 s.", "Our DFT code, HSE06 single point of the perfect supercell for the step to the valence-band top (48 atoms, 1 k-point): 29 s on 16 vCPUs (Intel Xeon).", "Our DFT code, HSE06 single point with band edges for the step to the valence-band top (12 atoms, 54 k-points): 32 s on 16 vCPUs (Intel Xeon).", "Its runs, timed or not, include those on the perfect crystal, and the semilocal search for the defect's structures."]}}